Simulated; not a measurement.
{"material": "amorphous SiO₂/largely crystalline HfO₂ with an oxide layer of 75% Nd and 25% Mo", "family": "dipole layers between amorphous silica and largely crystalline hafnia", "design": {"dopant": "Nd", "codopant": "Mo", "share": 25}, "added_cations_1e14_per_cm2": {"Mo": 1.81, "Nd": 5.44}, "method": "Learned potentials made this structure. NEP89 quenched the two films, and PET-MAD relaxed them, and then, with every mass set to 25 u, melted the middle of the stack at 5000 K, held it at 3200 K for 4.5 ps, cooled it to 1400 K in 9 ps and then to 100 K, and relaxed it. r²SCAN in our DFT code at 500 eV (PAW, Γ point, dipole correction) then relaxed it for up to 12 steps, towards 0.12 eV/Å. Atoms tagged 0 stayed where the potentials put them, and those tagged 2 moved as one body. The undoped stacks' and crystalline oxides' values were calculated beforehand in our DFT code, with the same PAW files. A threshold shift is the vacuum step of a blank, which is the same stack with a layer of HfO₂, less this stack's. The learned potential is poor for open 4f shells, so it melted La in place of Nd, and only the DFT relaxation tells the two apart. There Nd is trivalent, with its 4f electrons held in the core, so their levels are left out of the gap.", "check_against_measurements": "This method missed its check: for six elements, differences between mean shifts were 0.32 V off, where 0.25 was allowed and predicting no change gives 0.44. That supports a large change's direction, and not its size. The other quantities are unchecked. No measured shift was compared for Mo. No measured shift was compared for Nd.", "limits": "There is no silicon channel, gate metal or fixed charge, and the layer was put at the interface by hand. The potentials have no explicit long-range electrostatics. PET-MAD's energies favour large dipoles more than r²SCAN's do, so it probably exaggerates differences between layers. The slab's free faces can set its gap. The melt's height is fixed by an assumed volume for each oxide, which the added thickness mostly repeats.", "note": "This is one small glass. Its step scatters from glass to glass by 0.6 to 1.2 V, depending on the layer, so only the mean of many is a prediction. A state's shares are as our DFT code divides it among the atoms, and another division would give other shares.", "caution": "Some of these results are doubtful; see the notes after them.", "zero_of_the_shifts": "The blank only adds HfO₂ to HfO₂, which should shift nothing, yet its vacuum step lies 0.26 ± 0.05 V from that of the stack with no layer, for an unknown cause. So the zero of these shifts is unsure by about that much, and those from the blank were mostly more negative than the measured ones.", "threshold_shift_of_all_cells_V": {"mean": -0.444, "standard_error": 0.076, "cells": 126, "mean_from_the_stack_with_no_layer": -0.181}, "r2SCAN": {"vacuum_step_hafnia_less_silica_eV": -1.086, "slab_gap_eV": 2.571, "highest_filled_state_shares": {"O": 0.94, "Si": 0.0, "Hf": 0.04, "Nd": 0.01, "Mo": 0.0}, "lowest_empty_state_shares": {"O": 0.37, "Si": 0.01, "Hf": 0.03, "Nd": 0.01, "Mo": 0.57}, "threshold_shift_V": -0.575, "largest_force_left_eV_per_angstrom": 0.444, "dopants": {"Mo": {"effective_coordination_number": 4.53, "oxygen_bond_angstrom": 1.827, "share_of_its_oxygens_on_Si": 0.2, "share_of_its_oxygens_on_Hf": 0.4}, "Nd": {"effective_coordination_number": 5.53, "oxygen_bond_angstrom": 2.372, "share_of_its_oxygens_on_Si": 0.53, "share_of_its_oxygens_on_Hf": 0.47}}, "Si_O_Si_bridges": 39, "oxygens_on_one_Si": 18, "O_O_bonds": 0}, "structure_from_the_learned_potentials": {"cell_angstrom": [10.5, 10.5, 30.0], "elements": "O O O O O O Si O O O O Si O Si O O O O O O Si Si O O O Si O O Si Si O O Si O O O Si Si O O O Si O Si O Si O O O O O Si Si Si O O Si Si O Si O Si O Si O O O Si O O O Si O Hf Hf O O Hf O Hf Hf O O Hf O O Hf O O O O O Hf Hf Hf O O O O O O Hf O Hf O O O Hf O Hf O Hf Hf Hf O O Hf O O O O O O Hf O O O O O O O O Hf O O O Hf Hf O O Hf Hf O O O Nd Nd O O Nd O Mo O O O O O O O Nd Nd O Nd O O O Mo", "tags": "01110010100100101010101110010100001011001011010001100111001001001101110112221122112222222111111122212222122211122111112121111222112112212122211111111111111111111111111", "positions_angstrom": [[5.513, 0.102, 5.617], [9.478, 0.598, 9.769], [10.162, 5.654, 12.126], [6.235, 7.304, 10.53], [1.048, 9.253, 6.38], [4.401, 6.578, 8.505], [4.325, 3.395, 9.725], [0.268, 1.223, 5.575], [5.388, 2.636, 13.337], [9.171, 1.807, 7.562], [7.974, 6.078, 5.447], [0.399, 2.444, 17.376], [6.774, 4.021, 6.426], [9.333, 6.546, 8.189], [5.892, 9.336, 12.397], [2.059, 8.61, 8.694], [8.171, 9.025, 10.913], [5.366, 3.629, 8.507], [9.535, 6.492, 9.801], [2.837, 3.448, 9.067], [5.057, 7.701, 9.477], [8.251, 4.642, 6.226], [1.596, 2.818, 11.414], [4.689, 4.378, 11.016], [2.456, 1.446, 13.462], [6.03, 10.327, 8.631], [4.247, 4.987, 6.463], [6.672, 0.367, 9.998], [10.263, 1.562, 8.714], [2.264, 8.693, 10.286], [8.074, 7.434, 7.634], [4.642, 2.486, 6.208], [9.298, 1.867, 5.942], [9.106, 3.44, 5.504], [8.209, 0.894, 12.007], [2.879, 0.58, 6.116], [5.518, 3.106, 11.786], [8.855, 0.947, 13.47], [4.71, 0.629, 8.09], [7.489, 8.835, 5.52], [9.681, 3.559, 17.261], [4.408, 0.924, 6.5], [1.239, 7.627, 10.976], [4.776, 0.238, 17.092], [7.22, 0.104, 7.577], [1.262, 2.397, 12.951], [5.75, 8.758, 8.394], [9.016, 5.047, 7.615], [2.831, 7.26, 6.56], [10.427, 1.142, 16.626], [2.189, 10.102, 10.995], [1.318, 0.357, 6.496], [1.547, 7.996, 7.286], [1.491, 3.609, 10.014], [7.879, 1.92, 14.306], [1.338, 5.199, 10.126], [7.268, 7.373, 6.201], [4.265, 6.544, 6.883], [7.543, 7.236, 12.734], [5.257, 3.793, 6.895], [1.049, 0.831, 8.033], [6.924, 8.311, 11.753], [5.643, 7.14, 6.241], [7.098, 10.354, 5.965], [6.088, 10.131, 16.33], [3.882, 8.298, 10.438], [0.276, 7.023, 7.569], [8.186, 0.114, 10.621], [1.079, 3.68, 13.869], [0.194, 2.991, 9.295], [8.124, 0.929, 5.303], [0.374, 6.277, 10.852], [2.14, 0.022, 20.829], [0.436, 1.983, 24.266], [0.436, 7.238, 24.264], [5.688, 3.136, 24.688], [4.017, 7.165, 15.063], [7.679, 9.136, 15.625], [9.19, 8.388, 24.689], [9.187, 9.823, 23.16], [0.281, 0.82, 20.474], [3.422, 0.098, 16.286], [2.181, 8.386, 24.69], [7.436, 7.24, 24.269], [7.435, 0.734, 22.68], [3.935, 0.734, 22.677], [2.186, 4.572, 23.167], [5.686, 8.387, 24.697], [9.186, 5.946, 24.638], [0.572, 2.282, 19.036], [3.954, 3.843, 19.233], [3.105, 6.393, 18.735], [2.665, 4.752, 17.665], [9.229, 8.921, 18.921], [7.44, 0.848, 20.577], [2.203, 4.695, 21.125], [7.439, 3.46, 22.873], [3.936, 5.985, 22.682], [0.439, 5.977, 22.685], [5.76, 10.114, 21.003], [0.438, 3.451, 22.875], [3.935, 7.236, 24.269], [5.683, 0.696, 24.634], [2.185, 9.821, 23.159], [5.754, 4.951, 14.485], [0.436, 8.701, 22.866], [2.189, 5.944, 24.639], [5.688, 4.576, 23.163], [0.675, 4.911, 18.986], [6.001, 8.673, 19.286], [2.571, 9.006, 13.966], [5.686, 9.824, 23.165], [9.19, 4.574, 23.166], [5.739, 3.476, 18.232], [9.219, 5.128, 20.921], [5.645, 4.742, 21.085], [5.518, 6.458, 16.05], [5.438, 7.167, 20.482], [2.184, 3.133, 24.695], [6.794, 3.368, 16.302], [3.936, 3.459, 22.878], [9.21, 10.05, 20.981], [8.23, 4.473, 14.035], [3.859, 5.774, 20.538], [1.796, 3.073, 16.867], [9.185, 0.693, 24.633], [3.937, 8.708, 22.88], [0.435, 0.727, 22.681], [7.478, 10.132, 18.976], [0.117, 7.567, 19.396], [7.435, 5.986, 22.685], [0.344, 10.13, 18.908], [7.224, 5.902, 20.559], [9.186, 3.135, 24.692], [5.684, 5.945, 24.637], [10.41, 1.456, 13.263], [7.436, 1.99, 24.262], [0.76, 6.128, 20.611], [7.435, 8.708, 22.878], [2.185, 0.691, 24.631], [3.935, 1.986, 24.263], [9.461, 3.823, 19.268], [5.633, 7.584, 17.685], [0.92, 6.975, 14.069], [4.479, 9.984, 18.598], [7.938, 5.425, 11.565], [3.955, 0.028, 12.332], [7.47, 4.554, 18.975], [9.036, 2.177, 20.448], [4.026, 1.437, 20.354], [6.187, 2.211, 19.893], [6.807, 3.511, 14.547], [7.058, 3.369, 11.538], [1.956, 5.857, 16.156], [7.183, 7.283, 15.403], [4.683, 2.068, 10.728], [7.812, 7.601, 19.669], [1.55, 8.52, 16.43], [8.968, 8.784, 17.003], [1.419, 0.25, 15.26], [2.253, 8.663, 18.947], [4.693, 4.831, 17.035], [10.408, 5.074, 14.956], [8.882, 10.032, 14.26], [2.357, 7.324, 20.896], [4.99, 1.774, 17.582], [2.226, 7.597, 15.061]]}, "structure_after_r2SCAN": {"cell_angstrom": [10.5, 10.5, 30.0], "elements": "O O O O O O Si O O O O Si O Si O O O O O O Si Si O O O Si O O Si Si O O Si O O O Si Si O O O Si O Si O Si O O O O O Si Si Si O O Si Si O Si O Si O Si O O O Si O O O Si O Hf Hf O O Hf O Hf Hf O O Hf O O Hf O O O O O Hf Hf Hf O O O O O O Hf O Hf O O O Hf O Hf O Hf Hf Hf O O Hf O O O O O O Hf O O O O O O O O Hf O O O Hf Hf O O Hf Hf O O O Nd Nd O O Nd O Mo O O O O O O O Nd Nd O Nd O O O Mo", "tags": "01110010100100101010101110010100001011001011010001100111001001001101110112221122112222222111111122212222122211122111112121111222112112212122211111111111111111111111111", "positions_angstrom": [[5.513, 0.102, 5.617], [9.47, 0.598, 9.762], [10.217, 5.78, 12.131], [6.265, 7.382, 10.538], [1.048, 9.253, 6.38], [4.401, 6.578, 8.505], [4.318, 3.493, 9.737], [0.268, 1.223, 5.575], [5.184, 3.302, 13.487], [9.171, 1.807, 7.562], [7.974, 6.078, 5.447], [0.507, 3.333, 17.158], [6.774, 4.021, 6.426], [9.333, 6.546, 8.189], [5.696, 9.498, 12.291], [2.059, 8.61, 8.694], [8.113, 9.186, 11.108], [5.366, 3.629, 8.507], [9.512, 6.55, 9.808], [2.837, 3.448, 9.067], [5.06, 7.703, 9.484], [8.251, 4.642, 6.226], [1.678, 2.995, 11.386], [4.588, 4.626, 10.918], [2.266, 1.673, 13.508], [6.03, 10.327, 8.631], [4.247, 4.987, 6.463], [6.667, 0.442, 9.973], [10.263, 1.562, 8.714], [2.302, 8.726, 10.271], [8.074, 7.434, 7.634], [4.642, 2.486, 6.208], [9.298, 1.867, 5.942], [9.106, 3.44, 5.504], [8.242, 1.217, 11.931], [2.879, 0.58, 6.116], [5.381, 3.5, 11.888], [8.828, 1.527, 13.391], [4.71, 0.629, 8.09], [7.489, 8.835, 5.52], [9.825, 4.511, 17.017], [4.408, 0.924, 6.5], [1.242, 7.704, 10.974], [4.48, 1.134, 17.079], [7.22, 0.104, 7.577], [1.319, 2.856, 12.966], [5.75, 8.758, 8.394], [9.016, 5.047, 7.615], [2.831, 7.26, 6.56], [10.452, 2.121, 16.326], [2.251, 10.179, 10.893], [1.318, 0.357, 6.496], [1.547, 7.996, 7.286], [1.486, 3.683, 9.961], [7.594, 2.144, 14.286], [1.29, 5.276, 10.015], [7.268, 7.373, 6.201], [4.265, 6.544, 6.883], [7.367, 7.35, 12.806], [5.257, 3.793, 6.895], [1.049, 0.831, 8.033], [6.794, 8.454, 11.822], [5.643, 7.14, 6.241], [7.098, 10.354, 5.965], [5.784, 11.184, 16.235], [3.87, 8.249, 10.434], [0.276, 7.023, 7.569], [8.159, 0.24, 10.661], [1.535, 4.227, 13.729], [0.197, 2.994, 9.295], [8.124, 0.929, 5.303], [0.395, 6.359, 10.814], [2.182, 0.938, 20.613], [0.502, 2.971, 24.072], [0.503, 8.226, 24.07], [5.755, 4.124, 24.494], [3.922, 7.765, 15.012], [7.539, 10.346, 15.556], [9.256, 9.375, 24.495], [9.254, 10.811, 22.967], [0.343, 1.734, 20.247], [3.018, 0.759, 16.556], [2.248, 9.373, 24.497], [7.502, 8.227, 24.076], [7.502, 1.722, 22.486], [4.002, 1.721, 22.484], [2.253, 5.56, 22.974], [5.753, 9.375, 24.503], [9.253, 6.933, 24.444], [0.599, 3.176, 18.812], [3.976, 4.761, 19.143], [3.136, 7.333, 18.505], [2.755, 5.567, 17.601], [9.262, 9.838, 18.731], [7.516, 1.786, 20.386], [2.27, 5.686, 20.947], [7.506, 4.448, 22.679], [4.003, 6.973, 22.489], [0.506, 6.964, 22.491], [5.832, 11.077, 20.831], [0.504, 4.438, 22.682], [4.002, 8.224, 24.075], [5.75, 1.684, 24.441], [2.252, 10.808, 22.965], [5.997, 5.602, 14.597], [0.503, 9.688, 22.672], [2.255, 6.931, 24.445], [5.754, 5.564, 22.97], [0.771, 5.803, 18.824], [6.059, 9.595, 19.097], [2.494, 9.52, 13.916], [5.752, 10.812, 22.971], [9.256, 5.562, 22.973], [5.747, 4.327, 18.107], [9.288, 6.052, 20.712], [5.714, 5.701, 20.892], [5.584, 7.379, 15.855], [5.514, 8.109, 20.299], [2.251, 4.12, 24.502], [6.765, 3.776, 16.295], [4.003, 4.446, 22.684], [9.275, 10.992, 20.778], [8.347, 4.69, 14.016], [3.92, 6.767, 20.346], [1.931, 3.93, 16.748], [9.252, 1.681, 24.439], [4.004, 9.695, 22.686], [0.502, 1.714, 22.487], [7.516, 11.08, 18.783], [0.156, 8.485, 19.168], [7.502, 6.974, 22.491], [0.369, 11.061, 18.66], [7.299, 6.822, 20.352], [9.253, 4.123, 24.499], [5.751, 6.933, 24.443], [10.242, 2.347, 13.238], [7.503, 2.978, 24.068], [0.822, 7.081, 20.407], [7.502, 9.695, 22.684], [2.251, 1.679, 24.438], [4.002, 2.974, 24.07], [9.524, 4.752, 19.037], [5.754, 8.487, 17.503], [0.716, 7.567, 14.016], [4.435, 10.829, 18.59], [7.987, 5.68, 11.618], [3.792, 0.266, 12.353], [7.531, 5.475, 18.755], [9.096, 3.118, 20.23], [4.118, 2.228, 20.137], [6.253, 3.134, 19.732], [6.768, 4.008, 14.54], [6.939, 3.739, 11.74], [1.926, 6.436, 15.95], [6.888, 8.657, 15.025], [4.692, 2.291, 10.897], [7.872, 8.547, 19.523], [1.405, 9.06, 16.368], [8.84, 9.714, 16.844], [1.084, 0.63, 15.214], [2.254, 9.607, 18.699], [4.81, 5.724, 16.938], [10.562, 5.439, 14.69], [9.143, 10.678, 14.236], [2.415, 8.293, 20.672], [4.633, 2.662, 17.647], [2.068, 8.11, 15.006]]}, "notes_on_the_results": {"known_limit": "Where our DFT code holds a lanthanide's 4f shell in the core, it uses pslibrary's PAW files with an added f projector. That projector was set by agreement with VASP, so a repeat in VASP isn't wholly independent. "}, "run_times": ["melt and quench of 2 cells with the learned potential PET-MAD, 64 runs (167 atoms): 3,159 to 6,174 s each on 4 vCPUs (AMD EPYC).", "r²SCAN relaxation in our DFT code, 128 runs (167 atoms): 173 to 892 s each on 16 vCPUs (AMD EPYC, Intel Xeon).", "HSE06 single point in our DFT code, 4 runs (167 atoms): 528 to 905 s each on 16 vCPUs (AMD EPYC)."]}